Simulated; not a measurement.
{"material": "amorphous SiO₂/largely crystalline HfO₂ with an oxide layer of 75% Sm and 25% Ta", "family": "dipole layers between amorphous silica and largely crystalline hafnia", "design": {"dopant": "Sm", "codopant": "Ta", "share": 25}, "added_cations_1e14_per_cm2": {"Sm": 5.44, "Ta": 1.81}, "method": "Learned potentials made this structure. NEP89 quenched the two films, and PET-MAD relaxed them, and then, with every mass set to 25 u, melted the middle of the stack at 5000 K, held it at 3200 K for 4.5 ps, cooled it to 1400 K in 9 ps and then to 100 K, and relaxed it. r²SCAN in our DFT code at 500 eV (PAW, Γ point, dipole correction) then relaxed it for up to 12 steps, towards 0.12 eV/Å. Atoms tagged 0 stayed where the potentials put them, and those tagged 2 moved as one body. The undoped stacks' and crystalline oxides' values were calculated beforehand in our DFT code, with the same PAW files. A threshold shift is the vacuum step of a blank, which is the same stack with a layer of HfO₂, less this stack's. The learned potential is poor for open 4f shells, so it melted Y in place of Sm, and only the DFT relaxation tells the two apart. There Sm is trivalent, with its 4f electrons held in the core, so their levels are left out of the gap.", "check_against_measurements": "This method missed its check: for six elements, differences between mean shifts were 0.32 V off, where 0.25 was allowed and predicting no change gives 0.44. That supports a large change's direction, and not its size. The other quantities are unchecked. No measured shift was compared for Sm.", "limits": "There is no silicon channel, gate metal or fixed charge, and the layer was put at the interface by hand. The potentials have no explicit long-range electrostatics. PET-MAD's energies favour large dipoles more than r²SCAN's do, so it probably exaggerates differences between layers. The slab's free faces can set its gap. The melt's height is fixed by an assumed volume for each oxide, which the added thickness mostly repeats.", "note": "This is one small glass. Its step scatters from glass to glass by 0.6 to 1.2 V, depending on the layer, so only the mean of many is a prediction. A state's shares are as our DFT code divides it among the atoms, and another division would give other shares.", "caution": "Some of these results are doubtful; see the notes after them.", "zero_of_the_shifts": "The blank only adds HfO₂ to HfO₂, which should shift nothing, yet its vacuum step lies 0.26 ± 0.05 V from that of the stack with no layer, for an unknown cause. So the zero of these shifts is unsure by about that much, and those from the blank were mostly more negative than the measured ones.", "threshold_shift_of_all_cells_V": {"mean": -0.351, "standard_error": 0.07, "cells": 128, "mean_from_the_stack_with_no_layer": -0.087}, "r2SCAN": {"vacuum_step_hafnia_less_silica_eV": -1.512, "slab_gap_eV": 3.887, "highest_filled_state_shares": {"Si": 0.03, "O": 0.95, "Hf": 0.01, "Sm": 0.01, "Ta": 0.0}, "lowest_empty_state_shares": {"Si": 0.0, "O": 0.4, "Hf": 0.57, "Sm": 0.0, "Ta": 0.03}, "threshold_shift_V": 0.246, "largest_force_left_eV_per_angstrom": 0.263, "dopants": {"Sm": {"effective_coordination_number": 5.92, "oxygen_bond_angstrom": 2.37, "share_of_its_oxygens_on_Si": 0.59, "share_of_its_oxygens_on_Hf": 0.47}, "Ta": {"effective_coordination_number": 5.29, "oxygen_bond_angstrom": 1.958, "share_of_its_oxygens_on_Si": 0.25, "share_of_its_oxygens_on_Hf": 0.75}}, "Si_O_Si_bridges": 40, "oxygens_on_one_Si": 16, "O_O_bonds": 0}, "structure_from_the_learned_potentials": {"cell_angstrom": [10.5, 10.5, 29.0], "elements": "Si O Si O O O O O O Si O O Si O O O Si O O O Si O O O Si O O O O O Si O Si Si Si Si Si Si O O O O O Si Si O O O Si O O Si O Si Si O O Si O Si O O O O Si O O O O O Si O O O O Hf O O O O Hf O O Hf O Hf Hf O O O O O Hf O Hf O Hf O Hf Hf Hf O Hf O Hf O Hf O Hf O O Hf O O Hf O Hf O O O O O O Hf Hf Hf Hf O O O O Hf O O O O O O O O O Hf O O Sm O Sm O O O O O Sm Sm O O Ta O O O O O Ta O Sm Sm", "tags": "1101011001111011100000001111101011110001110010010010100110011011100100011222211212221212111121121112121222112221121122111211122112222222111122121111111111111111111111", "positions_angstrom": [[6.908, 5.024, 10.699], [10.46, 0.324, 10.814], [9.562, 9.841, 6.435], [7.459, 6.393, 10.022], [8.583, 8.67, 5.827], [8.343, 4.449, 11.312], [7.626, 6.564, 14.896], [3.155, 3.699, 7.99], [9.185, 4.072, 5.73], [2.705, 6.377, 10.778], [3.051, 10.305, 10.227], [0.27, 8.532, 12.226], [7.562, 8.014, 9.702], [2.905, 9.26, 7.723], [3.205, 7.755, 10.055], [4.798, 1.168, 11.59], [2.572, 9.054, 9.323], [1.441, 1.63, 7.426], [7.373, 2.01, 5.91], [2.531, 6.176, 7.44], [7.741, 3.559, 6.361], [5.068, 5.57, 7.72], [2.299, 7.861, 5.499], [6.284, 1.317, 8.181], [10.259, 0.745, 16.106], [1.264, 2.621, 9.72], [9.117, 8.337, 10.298], [3.399, 6.197, 12.226], [3.411, 9.924, 13.005], [8.574, 0.166, 7.452], [3.767, 8.628, 13.954], [7.752, 3.458, 8.017], [3.403, 0.456, 11.672], [6.981, 2.544, 9.12], [4.856, 6.136, 12.89], [4.357, 3.959, 15.051], [7.122, 0.737, 6.925], [2.515, 6.272, 5.822], [0.587, 4.054, 7.445], [10.215, 10.407, 17.54], [4.844, 5.272, 14.219], [3.463, 5.293, 9.859], [2.121, 0.061, 5.522], [1.067, 1.28, 5.857], [8.806, 3.241, 12.38], [4.037, 5.784, 5.345], [10.129, 0.573, 5.522], [0.99, 8.85, 9.564], [3.575, 5.255, 8.274], [0.416, 9.106, 6.947], [6.19, 3.821, 9.892], [7.108, 8.424, 6.526], [5.989, 5.565, 11.915], [5.492, 5.781, 6.159], [1.964, 9.177, 6.396], [6.651, 9.008, 10.527], [2.315, 4.627, 17.755], [1.657, 3.068, 8.162], [7.347, 8.009, 8.085], [0.761, 1.752, 11.014], [7.705, 2.233, 12.944], [6.373, 9.893, 6.366], [1.144, 6.084, 10.949], [2.077, 1.43, 12.009], [10.46, 9.19, 10.749], [0.985, 2.749, 5.148], [1.237, 5.369, 5.274], [7.783, 1.786, 10.257], [6.233, 7.219, 5.893], [6.572, 4.59, 5.833], [0.334, 4.105, 5.845], [9.264, 4.305, 13.551], [6.291, 1.749, 17.884], [2.316, 8.5, 22.032], [0.554, 3.566, 23.847], [4.065, 7.386, 22.319], [5.811, 5.98, 21.833], [0.491, 8.047, 16.218], [0.502, 1.955, 20.225], [7.57, 0.759, 23.784], [7.252, 8.343, 18.386], [4.061, 3.57, 23.845], [0.56, 0.757, 23.79], [4.059, 2.135, 22.32], [7.721, 3.645, 16.15], [0.565, 7.383, 22.325], [9.404, 6.136, 19.724], [7.557, 3.569, 23.843], [7.491, 6.989, 20.188], [7.083, 9.11, 16.55], [0.632, 7.269, 20.122], [5.424, 9.623, 18.675], [9.308, 4.719, 23.42], [0.462, 9.924, 19.887], [5.545, 5.91, 19.739], [2.304, 0.723, 21.835], [9.407, 0.747, 19.612], [9.287, 2.317, 18.222], [6.082, 0.742, 19.69], [2.307, 4.718, 23.42], [2.113, 0.723, 19.74], [5.809, 3.251, 22.025], [8.889, 5.134, 15.306], [4.058, 6.01, 23.786], [0.555, 2.133, 22.318], [4.072, 8.818, 23.847], [7.036, 8.513, 14.738], [2.466, 9.748, 18.317], [5.81, 4.72, 23.414], [7.565, 8.819, 23.845], [5.816, 8.503, 22.024], [4.102, 9.725, 17.211], [0.485, 4.764, 19.58], [9.308, 5.979, 21.839], [0.647, 8.569, 18.305], [0.008, 6.515, 14.176], [9.318, 9.971, 23.416], [9.319, 8.501, 22.032], [4.928, 4.117, 16.523], [10.478, 4.871, 16.518], [7.656, 1.994, 20.169], [0.57, 8.816, 23.852], [5.885, 6.963, 18.112], [2.314, 5.9, 19.568], [0.641, 3.45, 17.996], [7.561, 2.135, 22.314], [5.818, 9.968, 23.415], [2.375, 7.875, 14.273], [6.18, 4.076, 19.053], [5.813, 0.726, 21.833], [7.556, 6.011, 23.792], [7.565, 7.386, 22.319], [4.062, 0.759, 23.788], [2.306, 3.247, 22.035], [9.314, 0.726, 21.829], [2.302, 5.975, 21.837], [3.798, 0.978, 16.517], [4.141, 1.479, 20.014], [3.97, 7.144, 20.226], [7.781, 9.967, 19.569], [0.559, 6.008, 23.797], [2.317, 9.968, 23.42], [8.547, 4.864, 18.473], [9.308, 3.253, 22.027], [6.768, 0.417, 11.614], [2.134, 2.144, 18.376], [4.12, 3.156, 18.232], [5.078, 7.723, 13.357], [9.24, 7.67, 18.34], [0.756, 10.418, 14.966], [10.236, 2.665, 11.869], [2.1, 7.143, 17.95], [1.787, 5.97, 16.02], [6.866, 1.613, 14.922], [0.688, 2.106, 16.197], [3.884, 4.66, 19.81], [0.304, 8.502, 14.416], [8.799, 1.011, 15.548], [6.612, 10.235, 13.771], [4.457, 8.943, 15.392], [4.742, 2.51, 14.417], [2.7, 3.962, 15.03], [7.585, 3.277, 18.045], [8.984, 8.812, 14.272], [9.934, 6.282, 12.07], [2.505, 1.715, 14.907]]}, "structure_after_r2SCAN": {"cell_angstrom": [10.5, 10.5, 29.0], "elements": "Si O Si O O O O O O Si O O Si O O O Si O O O Si O O O Si O O O O O Si O Si Si Si Si Si Si O O O O O Si Si O O O Si O O Si O Si Si O O Si O Si O O O O Si O O O O O Si O O O O Hf O O O O Hf O O Hf O Hf Hf O O O O O Hf O Hf O Hf O Hf Hf Hf O Hf O Hf O Hf O Hf O O Hf O O Hf O Hf O O O O O O Hf Hf Hf Hf O O O O Hf O O O O O O O O O Hf O O Sm O Sm O O O O O Sm Sm O O Ta O O O O O Ta O Sm Sm", "tags": "1101011001111011100000001111101011110001110010010010100110011011100100011222211212221212111121121112121222112221121122111211122112222222111122121111111111111111111111", "positions_angstrom": [[6.78, 5.081, 10.635], [10.359, 0.505, 10.69], [9.562, 9.841, 6.435], [7.462, 6.488, 10.102], [8.583, 8.67, 5.827], [8.174, 4.512, 11.286], [7.645, 6.874, 14.769], [3.155, 3.699, 7.99], [9.185, 4.072, 5.73], [2.505, 6.41, 10.681], [2.929, 10.359, 10.22], [0.293, 8.78, 12.086], [7.49, 8.1, 9.696], [2.905, 9.26, 7.723], [3.063, 7.805, 10.05], [4.696, 1.448, 11.198], [2.489, 9.114, 9.306], [1.441, 1.63, 7.426], [7.373, 2.01, 5.91], [2.531, 6.176, 7.44], [7.741, 3.559, 6.361], [5.068, 5.57, 7.72], [2.299, 7.861, 5.499], [6.284, 1.317, 8.181], [10.195, 1.206, 15.805], [1.215, 2.731, 9.706], [9.035, 8.489, 10.283], [3.083, 6.186, 12.18], [3.556, 10.306, 12.964], [8.574, 0.166, 7.452], [3.835, 8.882, 13.742], [7.752, 3.458, 8.017], [3.361, 0.693, 11.539], [6.939, 2.586, 9.099], [4.621, 6.328, 12.647], [4.328, 4.106, 14.617], [7.122, 0.737, 6.925], [2.515, 6.272, 5.822], [0.587, 4.054, 7.445], [10.321, 10.926, 17.279], [4.667, 5.627, 14.094], [3.389, 5.353, 9.843], [2.121, 0.061, 5.522], [1.067, 1.28, 5.857], [8.709, 3.377, 12.392], [4.037, 5.784, 5.345], [10.129, 0.573, 5.522], [0.887, 8.983, 9.446], [3.575, 5.255, 8.274], [0.416, 9.106, 6.947], [6.101, 3.882, 9.786], [7.108, 8.424, 6.526], [5.711, 5.621, 11.719], [5.492, 5.781, 6.159], [1.964, 9.177, 6.396], [6.526, 9.062, 10.476], [2.584, 5.238, 17.472], [1.657, 3.068, 8.162], [7.347, 8.009, 8.085], [0.66, 1.904, 10.994], [7.595, 2.412, 12.967], [6.373, 9.893, 6.366], [0.937, 6.155, 10.695], [1.992, 1.566, 11.948], [10.39, 9.386, 10.628], [0.985, 2.749, 5.148], [1.237, 5.369, 5.274], [7.793, 1.909, 10.234], [6.233, 7.219, 5.893], [6.572, 4.59, 5.833], [0.334, 4.105, 5.845], [9.232, 4.56, 13.428], [6.45, 2.31, 17.596], [2.524, 9.184, 21.632], [0.761, 4.251, 23.448], [4.273, 8.07, 21.919], [6.019, 6.664, 21.433], [0.55, 8.441, 15.987], [0.798, 2.621, 19.779], [7.777, 1.444, 23.384], [7.457, 9.005, 18.142], [4.269, 4.255, 23.446], [0.768, 1.442, 23.39], [4.267, 2.82, 21.921], [7.911, 4.059, 15.981], [0.773, 8.068, 21.926], [9.632, 6.735, 19.319], [7.765, 4.254, 23.443], [7.641, 7.611, 19.784], [7.139, 9.714, 16.328], [0.898, 7.902, 19.668], [5.572, 10.14, 18.535], [9.515, 5.403, 23.021], [0.679, 10.558, 19.57], [5.729, 6.596, 19.369], [2.511, 1.407, 21.436], [9.654, 1.341, 19.256], [9.55, 2.937, 17.949], [6.227, 1.315, 19.339], [2.515, 5.402, 23.021], [2.366, 1.319, 19.332], [6.017, 3.935, 21.626], [9.02, 5.529, 15.128], [4.266, 6.694, 23.387], [0.763, 2.817, 21.919], [4.279, 9.503, 23.447], [6.928, 8.787, 14.661], [2.688, 10.28, 18.072], [6.018, 5.404, 23.015], [7.773, 9.503, 23.445], [6.024, 9.187, 21.624], [4.295, 9.49, 17.111], [0.7, 5.409, 19.144], [9.516, 6.663, 21.44], [0.891, 9.182, 17.936], [-0.033, 6.847, 13.987], [9.526, 10.656, 23.016], [9.526, 9.185, 21.632], [5.271, 3.887, 15.894], [10.703, 5.302, 16.246], [7.819, 2.678, 19.776], [0.778, 9.5, 23.453], [5.88, 7.735, 17.711], [2.535, 6.542, 19.153], [0.886, 3.927, 17.61], [7.768, 2.819, 21.915], [6.026, 10.652, 23.016], [2.356, 8.306, 14.028], [6.337, 4.815, 18.578], [6.02, 1.411, 21.433], [7.764, 6.696, 23.393], [7.773, 8.07, 21.92], [4.27, 1.444, 23.389], [2.514, 3.931, 21.636], [9.522, 1.41, 21.429], [2.509, 6.659, 21.437], [4.203, 0.668, 16.048], [4.324, 2.18, 19.683], [4.162, 7.85, 19.821], [7.986, 10.626, 19.249], [0.767, 6.692, 23.398], [2.524, 10.653, 23.021], [8.712, 5.494, 18.127], [9.515, 3.938, 21.627], [6.649, 0.558, 11.568], [2.409, 2.573, 17.779], [4.342, 3.788, 17.9], [4.856, 7.938, 12.825], [9.413, 8.316, 18.056], [0.597, 10.77, 14.69], [10.144, 2.803, 11.861], [2.614, 7.859, 17.467], [2.024, 6.412, 15.539], [6.53, 1.822, 15.079], [0.662, 2.518, 15.864], [4.108, 5.339, 19.551], [0.207, 8.857, 14.164], [8.695, 1.404, 15.423], [6.396, 10.402, 13.7], [4.678, 8.722, 15.151], [4.528, 2.723, 13.803], [2.736, 4.147, 14.966], [7.803, 3.828, 17.834], [8.893, 9.112, 14.02], [9.689, 6.468, 11.844], [2.601, 1.764, 14.761]]}, "notes_on_the_results": {"known_limit": "Where our DFT code holds a lanthanide's 4f shell in the core, it uses pslibrary's PAW files with an added f projector. That projector was set by agreement with VASP, so a repeat in VASP isn't wholly independent. "}, "run_times": ["melt and quench of 2 cells with the learned potential PET-MAD, 64 runs (166 atoms): 3,091 to 5,809 s each on 4 vCPUs (AMD EPYC, Intel Xeon).", "r²SCAN relaxation in our DFT code, 128 runs (166 atoms): 147 to 1,119 s each on 16 vCPUs (AMD EPYC, Intel Xeon).", "HSE06 single point in our DFT code, 4 runs (166 atoms): 480 to 665 s each on 16 vCPUs (AMD EPYC)."]}